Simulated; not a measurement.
{"formula": "AgAu5Zn", "space_group": "P4/mmm", "property": "optical response and colour of a metal", "method": {"name": "r²SCAN", "program": "dft", "known_error": "In our tests on 21 metals, its reflectance near 633 nm missed the measured one by 4 percentage points in the median, but by 19 to 28 in copper, TiN and AuAl₂, and in an earlier test by 38 in VN."}, "notes": ["The spectrum is that of independent particles, without local fields or spin–orbit coupling. The free electrons' damping isn't calculated, but taken as 0.1 eV. The transitions between bands are smeared by 0.1 eV, and their lifetimes, which would smooth peaks and dips, are left out.", "A reflectance is a flat surface's at normal incidence, and the colour is that of its mirror reflection in daylight. They and ε are means over polarisations. The film is free-standing and has that mean ε, and the sunlight is AM1.5G. The sphere is far smaller than the wavelength, and a value for a range is a mean over photon energy.", "r²SCAN puts the filled d bands of Au too high, so any transitions from them begin too low, in a true metal by some tenths of an eV.", "The lowest plasmon is taken as the first energy at which ε₁ rises through zero with an ε₂ under 2, or under 5 if that zero is sharp."], "values": {"unscreened_plasma_energy_of_free_electrons_eV": 7.37, "least_unscreened_plasma_energy_over_polarisations_eV": 7.09, "polarisation_of_plasmon_and_onset": "none, as they are those of the mean ε", "lowest_plasmon_eV": null, "interband_onset_eV": null, "reflectance_percent": {"450 nm": 53, "550 nm": 87, "633 nm": 90, "650 nm": 90}, "permittivity_at_633_nm": {"ε1": -18, "ε2": 4.5}, "interband_ε2": {"0.5 eV": 103, "0.75 eV": 47, "1 eV": 32, "1.25 eV": 15, "1.5 eV": 8.2, "2 eV": 3.5, "3 eV": 5.5, "5 eV": 4.5}, "plasmonic_quality_−ε1/ε2_at_633_nm": 4.1, "colour_CIELAB": {"L*": 94, "a*": -5, "b*": 25, "C*": 25}, "sunlight_absorbed_by_an_opaque_piece_percent": 17, "daylight_through_a_10_nm_film_percent": 51, "width_of_hyperbolic_range_eV": 0.0, "absorption_of_a_small_sphere_in_water_um2_per_um3": {"400 to 700 nm": 32, "700 to 1350 nm": 1.2}, "mean_interband_ε2_from_800_to_2500_nm": 35}, "structure": {"cell": {"a": 4.076, "c": 7.505}, "sites": [["Ag", "1a", 0, 0, 0], ["Au", "1c", 0.5, 0.5, 0], ["Au", "4i", 0, 0.5, 0.2817], ["Zn", "1d", 0.5, 0.5, 0.5]], "relaxed_in": "r²SCAN", "starting_structure": "a calculated one from the Alexandria database"}, "ground_state": {"method": "r²SCAN", "program": "dft", "energy_above_hull_meV_per_atom": 33, "magnetic_order": "none"}, "notes_on_the_results": {"notes": ["The free electrons' plasma energy is 7.37 eV (7.5 across c and 7.1 along c). The mean ε₁ first rises through zero at 7.52 eV, but with an ε₂ of 3.1 that is too damped to count as a plasmon. With such a loss a zero counts only if its width is under a fifth of its energy, and this one's width is more than that energy. The mean ε has no plasmon up to 24 eV.", "Up to 8 eV, the mean ε₂ of the transitions between bands has a local peak of 6.2 at 3.8 eV. It is already over 1 at 0.3 eV, the lowest energy that is looked at, so no onset is given.", "The absorption of a small sphere of it in water has no strong, clear peak between 0.5 and 5 eV, but rises to 89 μm² per μm³ by 5 eV. The sphere's plasmon needs ε₁ near −3.5 and a small ε₂.", "From 6.10 eV to 6.68 eV, ε₁ is negative for one polarisation and positive for another, and that is the widest of several such stretches. But to count as hyperbolic it has to be larger in size than ε₂ in both, and no such range is 0.05 eV wide. Within that stretch it comes nearest at 6.48 eV, where ε is −0.16 + 3.8i across c and 0.18 + 3.8i along c."]}, "run_times": {"this_property": ["r²SCAN single point with independent-particle optics (7 atoms, 486 k-points, 104 bands, k·p interpolation between the k-points): 51 s on 4 vCPUs (AMD EPYC)."]}}